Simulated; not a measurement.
{"step": "Mo(C6H6)(CO)3* + O* → Mo(C6H6)(CO)2* + CO2*", "abbreviations": {"C6H6": "benzene, C6H6"}, "face": "Mo(110)", "about": "Part of a network of reactions for the thermal atomic layer deposition of Mo on itself. The slab was cut from the crystal at rev-vdW-DF2's lattice (a = 3.149 Å), and is 6.7 Å thick, with its lowest 50% of atoms held. In rev-vdW-DF2's tests of this slab with Cl, CO and an adatom, a finer k-mesh than the energies' moved an energy of adsorption by up to 0.03 eV (1.5%), a wider cell (where the site was the same) by 0.02 eV (0.8%), and more held layers by 0.02 eV (0.9%), where the percentages are of those energies' mean size. ", "method": "Plane-wave PAW DFT in our DFT code. rev-vdW-DF2 made the structures and vibrations, from starts that learned potentials proposed, and r²SCAN+rVV10, optB88-vdW and RPBE are single points on those structures. optB88-vdW is close kin to rev-vdW-DF2, so their agreement shows little, and RPBE has no dispersion, so it binds large fragments too weakly. A star marks what is adsorbed. Each fragment is alone in its cell on a clean face, where a film that grows is crowded and rough. Energies are electronic, with no zero-point energy unless they say so. The slab is Mo100, with its lowest 50 atoms held, in a cell of 1.75 nm² by 25 Å, with a dipole correction. Its k-mesh is 2×2 shifted for structures and 3×3 for energies, which are extrapolated from a Gaussian smearing of 0.2 eV. Each energy had a search for lower electronic states. rev-vdW-DF2's also tested for a magnet, and the other methods have spin only where it found one. Wavenumbers are with the slab held still, so by the reduced mass the stretch of a bond to one of its atoms is too low, by up to about half where that atom is much the lighter. Reactants and products are each at their lowest found, and apart, from runs that aren't among those timed here. For a metal complex that any cycle doses, a whole silane, H2, O2, O3 and N2O, that is only among the forms in which it lands from the gas. Atoms count as bonded within 1.22 times the sum of their covalent radii plus 0.1 Å, and hollows of different stacking aren't told apart.", "search": "The learned potential PET-MAD began 18 scans and 40 guesses with the bonds half made, and refined the lowest, which it also tried at 24 other places. Another learned potential climbed from 32 copies of the lowest tops. DFT tried 4 of the lowest paths, and a lower one may exist. Moves between sites and conformers are taken to be faster than the step. One calculator jumped between all these structures, which is the likely cause of any warning on its trajectory's energy.", "known_errors": ["Against 15 barriers of small molecules on Ru, Rh, Ir and NiAl, derived from measurements (three are those of functionals that match molecular beams, one of them RPBE), the mean absolute error was 0.41 eV (46% of the mean size) in rev-vdW-DF2, 0.50 (55%) in r²SCAN+rVV10, 0.35 (39%) in optB88-vdW and 0.16 (18%) in RPBE. On average rev-vdW-DF2 put the 7 from the gas 0.56 eV (77%) too low, the 5 splittings on the surface 0.29 eV (31%) too low and the 3 recombinations 0.28 eV (22%) too high. In rev-vdW-DF2, 29 differences between them of over 0.2 eV (0.87 on average) were 58% off, and 86% had the right sign. So rev-vdW-DF2 missed our pass mark (0.2 eV and 25%, with differences under 50% off and 85% right in sign). RPBE met it. Trends between faces are barely tested. No measured case had a halogen, a precursor or a large ligand, or was on Mo or a silicide.", "In all 26 whole reactions that were checked against tabulated enthalpies (of metal halides, carbonyls and RuO₄), all four methods put the way from the gaseous precursor to the film too far uphill, by a mean 1.6 to 1.9 eV a molecule (47% to 57% of the mean size). Their spread doesn't show this error, and how it's shared among the steps is unknown.", "A random 162 steps were searched again on PET-MAD alone, about three times as hard and from another seed. In rev-vdW-DF2 its top was over 0.1 eV lower (about 14% of a typical barrier) in 24, and that much higher in 11. Only 10 of the lower ones were converged saddles that lead to the products, and those were at most 0.5 eV lower.", "As a test of the program alone, VASP made r²SCAN+rVV10 single points on the same structures for 1099 steps of smaller fragments without spin. Its barriers differed from our DFT code's by a mean 0.004 eV (0.6% of their mean size), and by at most 0.03."], "outcome": "The top is a saddle that was converged on DFT's forces, with a negative curvature along its mode. DFT relaxations from its two sides gave the structures before and after it. Those could stop at 0.05 eV/Å, so either may be a shelf and no true minimum. The Mo–C distance is already 2.98 Å in the minimum before this saddle, which is past what counts as a bond. DFT also followed that first stretch, and its top lies 1.74 eV lower in rev-vdW-DF2.", "top_above_the_reactants_eV": {"r²SCAN+rVV10": 2.45, "optB88-vdW": 2.39, "RPBE": 2.43}, "reaction_energy_eV": {"rev-vdW-DF2": 1.24, "r²SCAN+rVV10": 1.22, "optB88-vdW": 1.26, "RPBE": 1.19, "range": "0.07 eV, 6% of their mean size (0.04 eV without RPBE)", "signs": "agree"}, "rates": {"about": "By transition-state theory, at kT/h over the highest in free energy of the top and the two sides, with no tunnelling, diffusion or count of equivalent paths. Where two fragments meet, a constant is per site, and is to be multiplied by both coverages. The adsorbate's atoms vibrate harmonically on a rigid slab, with imaginary modes and those under 50 cm⁻¹ raised to that, which understates the entropy of what is loosely bound.", "°C": [200, 300, 400], "forward": {"rev-vdW-DF2_zero_point_change_to_the_top_eV": -0.04, "rev-vdW-DF2_prefactor_over_the_top_at_300_°C_per_s": "1.4e+13", "log10_rate_constant_per_s": {"rev-vdW-DF2": [-11.8, -7.4, -4.3], "r²SCAN+rVV10": [-12.6, -8.0, -4.8], "optB88-vdW": [-12.0, -7.5, -4.4], "RPBE": [-12.3, -7.9, -4.7], "range": [0.8, 0.6, 0.5], "range_without_RPBE": [0.8, 0.6, 0.5]}}, "backward": {"rev-vdW-DF2_zero_point_change_to_the_top_eV": -0.03, "rev-vdW-DF2_prefactor_over_the_top_at_300_°C_per_s": "9.1e+12", "log10_rate_constant_per_s": {"rev-vdW-DF2": [1.2, 3.3, 4.7], "r²SCAN+rVV10": [0.2, 2.5, 4.1], "optB88-vdW": [1.2, 3.3, 4.7], "RPBE": [0.1, 2.4, 4.0], "range": [1.1, 0.9, 0.7], "range_without_RPBE": [1.0, 0.8, 0.6]}}}, "in_rev-vdW-DF2": {"apart": {"Mo(C6H6)(CO)3*": "Mo to 3 Mo; C to 3 Mo (×3); O to 2 Mo (×2); O to 1 Mo", "O*": "O to 3 Mo", "Mo(C6H6)(CO)2*": "Mo to 4 Mo; C to 3 Mo (×2); O to 2 Mo (×2)", "CO2*": "O to 2 Mo (×2); C to 2 Mo"}, "along_the_path": {"before": {"eV_against_the_top_on_the_structures_mesh": -1.78, "parting_Mo1–C18_Å": 2.98, "forming_C18–O20_Å": 2.84, "bonded": "Mo to 3 Mo; C to 3 Mo (×3); O to 2 Mo (×2); O to 1 Mo; O to 3 Mo"}, "top": {"eV_against_the_top_on_the_structures_mesh": 0.0, "parting_Mo1–C18_Å": 3.55, "forming_C18–O20_Å": 1.75, "bonded": "Mo to 3 Mo; C to 3 Mo (×3); O to 2 Mo (×4)"}, "after": {"eV_against_the_top_on_the_structures_mesh": -0.45, "parting_Mo1–C18_Å": 3.66, "forming_C18–O20_Å": 1.36, "bonded": "Mo to 3 Mo; C to 3 Mo (×3); O to 2 Mo (×4)"}}, "at_the_top": {"bonds_to_the_slab_Å": {"Mo1–Mo(s)": [2.77, 2.78, 2.86], "C14–Mo(s)": [2.16, 2.25, 2.28], "O15–Mo(s)": [2.15, 2.29], "C16–Mo(s)": [2.15, 2.2], "O17–Mo(s)": [2.16, 2.24], "C18–Mo(s)": [2.08, 2.15, 2.6], "O19–Mo(s)": [2.25, 2.32], "O20–Mo(s)": [2.04, 2.12]}, "own_bonds_Å": {"Mo1–C2": 2.34, "Mo1–C4": 2.4, "C2–C4": 1.42, "Mo1–C6": 2.4, "C4–C6": 1.42, "Mo1–C8": 2.4, "C6–C8": 1.42, "Mo1–C10": 2.35, "C8–C10": 1.41, "Mo1–C12": 2.31, "C2–C12": 1.42, "C10–C12": 1.43, "Mo1–C14": 2.08, "C14–O15": 1.36, "Mo1–C16": 2.03, "C16–O17": 1.36, "C18–O19": 1.3, "C18–O20": 1.75}, "bader_charge_e": -3.49, "bader_charges_e": {"Mo1": 1.0, "C2": -0.09, "C4": -0.09, "C6": -0.1, "C8": -0.1, "C10": -0.09, "C12": -0.1, "C14": -0.26, "O15": -1.07, "C16": -0.25, "O17": -1.08, "C18": 0.33, "O19": -1.11, "O20": -0.95}, "work_function_eV": {"clean": 4.84, "with_it": 4.21}, "d_band_centre_of_the_bonded_atoms_when_clean_eV": -0.2, "largest_move_of_a_slab_atom_Å": 0.23, "wavenumbers_cm-1": "514i 50 53 74 105 137 142 176 226 243 250 269 275 292 306 311 327 331 356 380 390 402 442 452 472 489 501 563 577 586 594 621 747 832 850 890 931 947 963 993 995 1004 1028 1054 1125 1137 1143 1195 1321 1353 1425 1432 1469 1481 3098 3102 3107 3118 3119 3126", "structure_Å": "Mo1 0.00 0.00 2.27; C2 0.89 0.44 4.40; H3 1.92 0.76 4.56; C4 -0.13 1.41 4.21; H5 0.13 2.47 4.22; C6 -1.45 1.02 3.89; H7 -2.22 1.77 3.71; C8 -1.78 -0.36 3.84; H9 -2.79 -0.67 3.59; C10 -0.77 -1.33 4.04; H11 -1.01 -2.39 3.94; C12 0.58 -0.94 4.31; H13 1.35 -1.70 4.43; C14 1.81 0.63 1.47; O15 3.14 0.63 1.80; C16 0.14 -1.83 1.41; O17 0.58 -3.08 1.75; C18 -1.42 3.16 1.51; O19 -0.20 3.31 1.92; O20 -2.03 4.80 1.52; Mo(s) -1.54 -0.77 0.09; Mo(s) 1.24 -0.75 -0.09; Mo(s) 0.43 1.91 0.18; Mo(s) 3.03 1.88 0.05; Mo(s) 3.99 -0.70 0.13; Mo(s) -0.67 -3.31 -0.01; Mo(s) 2.11 -3.38 0.13; Mo(s) -2.37 1.86 0.19; Mo(s) -0.56 4.47 0.02; Mo(s) -3.42 4.47 0.07"}}, "notes": ["Whatever has over nine atoms other than H is in a wider cell than the rest. Each energy is taken against its own cell's clean slab."], "run_times": ["a search for a fragment's poses with the learned potential PET-MAD (119 atoms): 2,247 s on 16 vCPUs (AMD EPYC).", "a search for a step's saddles with the learned potential PET-MAD (120 atoms): 4,310 s on 16 vCPUs (AMD EPYC).", "rev-vdW-DF2 search for a saddle and its ends in our DFT code, with the learned potential PET-MAD choosing the steps, 3 runs (120 atoms): 2,046 to 5,644 s each on 16 vCPUs (AMD EPYC).", "rev-vdW-DF2 relaxation of a slab in our DFT code (100 atoms): 112 s on 16 vCPUs (AMD EPYC).", "rev-vdW-DF2 single point on a slab in our DFT code, with a search for lower electronic states, 3 runs (100 to 120 atoms): 64 to 773 s each on 16 vCPUs (AMD EPYC).", "r²SCAN+rVV10 single point on a slab in our DFT code, with a search for lower electronic states, 2 runs (100 to 120 atoms): 253 to 406 s each on 16 vCPUs (AMD EPYC).", "optB88-vdW single point on a slab in our DFT code, with a search for lower electronic states, 2 runs (100 to 120 atoms): 78 to 216 s each on 16 vCPUs (AMD EPYC).", "RPBE single point on a slab in our DFT code, with a search for lower electronic states, 2 runs (100 to 120 atoms): 63 to 114 s each on 16 vCPUs (AMD EPYC, Intel Xeon).", "searches for saddles and their ends with a learned potential, and not DFT (120 atoms): 31 s on one shared H100.", "rev-vdW-DF2 force constants of an adsorbate by finite differences in our DFT code, 4 runs (120 atoms): 1,610 to 2,052 s each on 16 vCPUs (AMD EPYC)."]}